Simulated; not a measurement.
{"formula": "NaTl3(SeO4)2", "space_group": "P-3m1", "property": "spin–orbit splittings at the band edges", "method": {"name": "r²SCAN with spin–orbit coupling", "program": "dft", "known_error": "In our tests on 11 semiconductors with no atom heavier than tellurium, r²SCAN's split-off energies were typically 5% under the measured ones (in Carrier and Wei, arXiv:cond-mat/0403409), while its gaps are usually too narrow, and its spin splittings have had only one test against measurement (Sakano et al., arXiv:1205.3005)."}, "notes": ["The bands, and so the gap, were made self-consistent with spin–orbit coupling, with no atom moved.", "The crystal has an inversion, which with time reversal keeps every level twofold, so no band's spins are split.", "The remaining notes are on the crystal's structure and ground state.", "The gap in r²SCAN is typically 20 to 30% too narrow, by our tests.", "With spin–orbit coupling a gap in r²SCAN is usually too narrow, so it needn't be nearer the real one than the gap without."], "structure": {"cell": {"a": 5.971, "c": 7.721}, "sites": [["Na", "1a", 0, 0, 0], ["Tl", "1b", 0, 0, 0.5], ["Tl", "2d", "1/3", "2/3", 0.1763], ["Se", "2d", "1/3", "2/3", 0.727], ["O", "2d", "1/3", "2/3", 0.5152], ["O", "6i", 0.1832, 0.8168, 0.802]], "relaxed_in": "r²SCAN", "starting_structure": "a calculated one, made by putting other elements into a structure from the Materials Project or the Crystallography Open Database and relaxing it with the learned potential PET-OMat"}, "values": {"r²SCAN_gap_without_the_coupling_eV": 3.84, "r²SCAN_gap_with_the_coupling_eV": 3.68, "valence_top_at": "H", "conduction_bottom_at": "L", "valence_spin_splitting_meV": 0, "valence_spin_splitting_coefficient_α_eV_Å": 0, "conduction_spin_splitting_meV": 0, "conduction_spin_splitting_coefficient_α_eV_Å": 0}, "ground_state": {"method": "r²SCAN", "program": "dft", "energy_above_hull_meV_per_atom": 4, "magnetic_order": "none"}, "notes_on_the_results": {"notes": ["Without the coupling, neither edge is a threefold level that lies clear of the other bands, so no split-off energy is given."]}, "run_times": {"this_property": ["r²SCAN+SOC single point with band energies (14 atoms, 36 k-points, with a search for the band edges over many further k-points): 19 s on 16 vCPUs (Intel Xeon)."]}}